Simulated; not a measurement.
{"formula": "Li5Cr2V5O12", "space_group": "P1", "property": "electric field gradients and quadrupole couplings", "method": {"name": "r²SCAN+U (U = 1 eV on Cr and 1 eV on V)", "program": "dft", "known_error": "In our tests on 74 crystals, none a known magnet or with a U, 83 quadrupole couplings lay typically 10% from the measured ones, but small ones can be far off, and in four salts with nearly degenerate d orbitals Fe's Mössbauer splittings were mostly 1.6 to 3 times too large."}, "notes": ["The gradients are for atoms at rest. Vzz is the tensor's principal value of largest size. A coupling is the size of eQVzz/h, for the isotope's tabulated quadrupole moment Q (Stone, IAEA, INDC(NDS)-0833, 2021). A site's number counts its element's sites in the structure's order.", "The gradients are those of the magnetic state, whose order, uneven filling of the orbitals or slight distortion can give a site a gradient or an asymmetry that the structure's symmetry forbids. Where it makes a site's atoms differ, the largest is given. An NQR line leaves out the hyperfine field of that order, which would split it.", "The remaining notes are on the crystal's structure and ground state.", "In our tests on oxides, the gap in r²SCAN with a U missed measured ones by 0.5 eV on average, and was about as often too wide as too narrow.", "r²SCAN+U can choose the wrong magnetic order, or give one to a crystal that really has none.", "With a U, an order of the d orbitals can distort a crystal far more than it really does."], "caution": "Some of these results are doubtful; see the notes after them.", "values": {"sites": {"Li1": {"Vzz_1e21_V_per_m2": -0.051, "asymmetry": 0.78, "isotope": "7Li", "quadrupole_coupling_size_MHz": 0.05, "highest_NQR_line_MHz": 0.027}, "Li2": {"Vzz_1e21_V_per_m2": 0.079, "asymmetry": 0.88, "isotope": "7Li", "quadrupole_coupling_size_MHz": 0.076, "highest_NQR_line_MHz": 0.043}, "Li3": {"Vzz_1e21_V_per_m2": -0.095, "asymmetry": 0.72, "isotope": "7Li", "quadrupole_coupling_size_MHz": 0.092, "highest_NQR_line_MHz": 0.05}, "Li4": {"Vzz_1e21_V_per_m2": -0.05, "asymmetry": 0.45, "isotope": "7Li", "quadrupole_coupling_size_MHz": 0.049, "highest_NQR_line_MHz": 0.025}, "Li5": {"Vzz_1e21_V_per_m2": -0.114, "asymmetry": 0.82, "isotope": "7Li", "quadrupole_coupling_size_MHz": 0.11, "highest_NQR_line_MHz": 0.061}, "Cr1": {"Vzz_1e21_V_per_m2": -1.04, "asymmetry": 0.97, "isotope": "53Cr", "quadrupole_coupling_size_MHz": 3.76, "highest_NQR_line_MHz": 2.15}, "Cr2": {"Vzz_1e21_V_per_m2": 1.56, "asymmetry": 0.35, "isotope": "53Cr", "quadrupole_coupling_size_MHz": 5.66, "highest_NQR_line_MHz": 2.89}, "V1": {"Vzz_1e21_V_per_m2": -7.46, "asymmetry": 0.22, "Vzz_axis": "towards a neighbouring O", "isotope": "51V", "quadrupole_coupling_size_MHz": 9.38, "highest_NQR_line_MHz": 2.0}, "V2": {"Vzz_1e21_V_per_m2": -5.03, "asymmetry": 0.48, "Vzz_axis": "towards a neighbouring O", "isotope": "51V", "quadrupole_coupling_size_MHz": 6.33, "highest_NQR_line_MHz": 1.32}, "V3": {"Vzz_1e21_V_per_m2": -2.71, "asymmetry": 0.54, "Vzz_axis": "towards a neighbouring O", "isotope": "51V", "quadrupole_coupling_size_MHz": 3.41, "highest_NQR_line_MHz": 0.709}, "V4": {"Vzz_1e21_V_per_m2": -3.08, "asymmetry": 0.67, "Vzz_axis": "at 75° to its shortest bond (to O)", "isotope": "51V", "quadrupole_coupling_size_MHz": 3.87, "highest_NQR_line_MHz": 0.789}, "V5": {"Vzz_1e21_V_per_m2": -5.25, "asymmetry": 0.33, "Vzz_axis": "towards a neighbouring O", "isotope": "51V", "quadrupole_coupling_size_MHz": 6.61, "highest_NQR_line_MHz": 1.4}, "O1": {"Vzz_1e21_V_per_m2": 5.02, "asymmetry": 0.94, "isotope": "17O", "quadrupole_coupling_size_MHz": 3.11, "highest_NQR_line_MHz": 0.829}, "O2": {"Vzz_1e21_V_per_m2": -2.17, "asymmetry": 0.33, "isotope": "17O", "quadrupole_coupling_size_MHz": 1.34, "highest_NQR_line_MHz": 0.395}, "O3": {"Vzz_1e21_V_per_m2": -2.23, "asymmetry": 0.25, "isotope": "17O", "quadrupole_coupling_size_MHz": 1.38, "highest_NQR_line_MHz": 0.408}, "O4": {"Vzz_1e21_V_per_m2": -5.37, "asymmetry": 0.73, "isotope": "17O", "quadrupole_coupling_size_MHz": 3.32, "highest_NQR_line_MHz": 0.92}, "O5": {"Vzz_1e21_V_per_m2": -4.04, "asymmetry": 0.29, "isotope": "17O", "quadrupole_coupling_size_MHz": 2.5, "highest_NQR_line_MHz": 0.738}, "O6": {"Vzz_1e21_V_per_m2": -1.38, "asymmetry": 0.81, "isotope": "17O", "quadrupole_coupling_size_MHz": 0.857, "highest_NQR_line_MHz": 0.234}, "O7": {"Vzz_1e21_V_per_m2": 3.29, "asymmetry": 0.56, "isotope": "17O", "quadrupole_coupling_size_MHz": 2.04, "highest_NQR_line_MHz": 0.579}, "O8": {"Vzz_1e21_V_per_m2": -3.37, "asymmetry": 0.49, "isotope": "17O", "quadrupole_coupling_size_MHz": 2.09, "highest_NQR_line_MHz": 0.6}, "O9": {"Vzz_1e21_V_per_m2": -1.61, "asymmetry": 0.43, "isotope": "17O", "quadrupole_coupling_size_MHz": 0.998, "highest_NQR_line_MHz": 0.29}, "O10": {"Vzz_1e21_V_per_m2": 3.55, "asymmetry": 0.4, "isotope": "17O", "quadrupole_coupling_size_MHz": 2.2, "highest_NQR_line_MHz": 0.64}, "O11": {"Vzz_1e21_V_per_m2": 1.34, "asymmetry": 0.78, "isotope": "17O", "quadrupole_coupling_size_MHz": 0.826, "highest_NQR_line_MHz": 0.227}, "O12": {"Vzz_1e21_V_per_m2": 1.74, "asymmetry": 0.63, "isotope": "17O", "quadrupole_coupling_size_MHz": 1.08, "highest_NQR_line_MHz": 0.303}}}, "structure": {"cell": {"a": 5.056, "b": 5.103, "c": 9.726, "alpha": 85.24, "beta": 78.37, "gamma": 60.49}, "sites": [["Li", "1a", 0, 0, 0], ["Li", "1a", 0.0888, 0.315, 0.7607], ["Li", "1a", 0.2364, 0.008, 0.2402], ["Li", "1a", 0.575, 0.345, 0.2402], ["Li", "1a", 0.7704, 0.9772, 0.7605], ["Cr", "1a", 0.1605, 0.6724, 0.4967], ["Cr", "1a", 0.6615, 0.6673, 0.9997], ["V", "1a", 0.3398, 0.3246, 0.9998], ["V", "1a", 0.4186, 0.6612, 0.7512], ["V", "1a", 0.4932, 0.0077, 0.4959], ["V", "1a", 0.8257, 0.3377, 0.504], ["V", "1a", 0.9034, 0.6847, 0.2487], ["O", "1a", 0.0535, 0.6429, 0.8815], ["O", "1a", 0.1228, 0.9866, 0.6215], ["O", "1a", 0.1939, 0.3563, 0.3773], ["O", "1a", 0.2898, 0.6639, 0.122], ["O", "1a", 0.3936, 0.9745, 0.8778], ["O", "1a", 0.4285, 0.36, 0.6178], ["O", "1a", 0.5362, 0.6658, 0.378], ["O", "1a", 0.6118, 0.9976, 0.1177], ["O", "1a", 0.6973, 0.343, 0.8797], ["O", "1a", 0.7889, 0.6758, 0.6179], ["O", "1a", 0.8883, 0.9955, 0.3774], ["O", "1a", 0.9497, 0.3642, 0.1212]], "relaxed_in": "r²SCAN+U (U = 1 eV on Cr and 1 eV on V)", "starting_structure": "a calculated one from the Materials Project"}, "ground_state": {"method": "r²SCAN+U", "program": "dft", "energy_above_hull_meV_per_atom": 15, "magnetic_order": "antiferromagnetic"}, "notes_on_the_results": {"notes": ["By Löwdin's projections, V1's d orbitals hold 3.34 electrons, and dxy + dx²−y² − (dxz + dyz)/2 − dz² is −0.67, with z along the axis of Vzz; V2's d orbitals hold 3.45 electrons, and dxy + dx²−y² − (dxz + dyz)/2 − dz² is −0.37, with z along the axis of Vzz; V5's d orbitals hold 3.42 electrons, and dxy + dx²−y² − (dxz + dyz)/2 − dz² is −0.44, with z along the axis of Vzz. These counts move charge from anions to cations, so they compare only between sites with like neighbours, and to about 0.03 electron. A positive imbalance makes Vzz more positive, but uneven p orbitals, which aren't counted, often outweigh it.", "Where the asymmetry is near 1, Vzz's sign and axis say little.", "The remaining notes are on the crystal's structure and ground state.", "The crystal's relaxation began in space group C2 with 24 atoms in the primitive cell, and didn't keep that symmetry.", "The electrons with a U may settle in several states, and this is the lowest that a search found in this cell."]}, "run_times": {"this_property": ["r²SCAN+U single point with electric field gradients (48 atoms, 112 k-points, spin-polarised): 5.9 min on 16 vCPUs (Intel Xeon).", "r²SCAN+U single point (48 atoms, 112 k-points, spin-polarised): 8.5 min on 16 vCPUs (Intel Xeon).", "Together these used 3.8 vCPU-hours."]}}